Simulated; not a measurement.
{"defect": "a dangling bond on Ge, backed by three O", "passivant": "O", "place": "3.6 Å into the amorphous GeO₂ from interface 2, Ge(001) under GeO₂", "stack": "GeO₂ on Ge(001)", "series": ["one dangling bond's passivants (at H104, a dangling bond on Ge, backed by three O) in a stack of GeO₂ on Ge(001), by the passivant", "O on the dangling bonds in a stack of GeO₂ on Ge(001)"], "model": "The clean cell has 193 atoms and is 11.4 × 11.4 Å in the plane. It repeats 18 Å of Ge and 11 Å of amorphous GeO₂, with no vacuum. In the plane the Ge has r²SCAN's lattice constant (a = 5.677 Å). The film is one small, fully bonded network of about 3.6 g/cm³, which stands in for the glass. The channel's atoms with one, two and three bonds to O number 4, 4 and 0 at interface 1, and 1, 4 and 3 at interface 2. The cell is one of 48 networks that were annealed by switching bonds under a model of springs, with six H atoms on chosen sorts of site. The learned potential PET-MAD relaxed the lowest, and r²SCAN chose among eight for a low energy, a clean gap, a small field in the channel and a usual density. The cell was aged until 47 anneals and pushes with PET-MAD proposed nothing that r²SCAN put 0.01 eV lower. r²SCAN then relaxed its atoms and its period. A real interface has many local structures, and this is only one.", "method": "Plane-wave PAW DFT in our DFT code, with waves that fade out about a cutoff of 510 eV and end at 561, the one k-point (¼, ¼, ¼) and 0.01 eV of Gaussian smearing. The meta-GGA r²SCAN and the screened hybrid HSE06 each relaxed all the atoms, at a fixed lattice. The learned potential PET-MAD, which knows no charge, relaxed 11 starts of the bare defect and 81 with the passivant, and proposed their forms. Rough neutral single points, and then the relaxed states' orbitals, suggested which charges could be stable with the Fermi level between about -1.6 and 1.9 eV on HSE06's scale below. No charge past ±4 was tried, nor past ±2 in a cell that differs from the clean one only by an O atom or an added H. r²SCAN relaxed the likeliest forms, and any that were built by rule, with the charge +1, 0 or −1 when bare and +1, 0 or −1 with the passivant. In each charge that the passivated one held, it also relaxed any new form among the lowest two that another learned potential found from those forms and 32 or more distortions. For the passivated defect that search had two rounds, whose starts and forms are counted together, repeats included. The second had more and other distortions, and handed up to twice as many forms to r²SCAN. In the end each charge's Gaussian was moved across the layers from the defect's centre, by its fitted dipole over that charge and by 4 Å at most. The dipole was fitted again there, and that correction is the one used unless it gave a lower energy. The forms were then ranked again. HSE06 relaxed the lowest of them, and further starts. Each charge's lowest state was then solved again with a free spin and a search for lower electronic states. A charge counts only if it stays at the defect, and its periodic images are removed by this study's own solution of Komsa and Pasquarello's model for layered dielectrics. The single points are only of the charges that HSE06 holds. So small a cell can't show a shallow level. A layer's band edges are calculated apart, in the same functional on a k-mesh, and lined up by the potential at its inner atoms. They are the bulk material's, and lack a thin layer's confinement, though a monolayer's are those of the lone sheet. A crystal's have r²SCAN's shift from spin–orbit coupling, which nothing else has, and a glass's lie in the tails of its bands. No energy has vibrations or temperature.", "known_errors": "Against 10 measured activation energies of H₂'s reaction with dangling bonds and of the H's loss, with zero-point terms, HSE06 was 0.35 eV off on average (16% of their size). That missed our marks, but beat predicting no change between like cases. The others' mean misses were: HISS 0.36 eV (17%), r²SCAN 0.39 eV (18%). At the Si and Ge of a channel, its barriers counted from H₂ in the gas were on average 0.33 eV too low (21%), and its energies to free an H atom 0.48 eV too high (18%). Some of the measured barriers count from H₂ dissolved in the oxide, which could move that first error by 0.1 eV (6%) either way. Those are all in Si, SiGe, SiC or SiO₂, and no other material's, passivant's or step's energy was checked. r²SCAN's anharmonic X–H stretches were on average 2.6% from 12 measured ones, some of them on free surfaces. That failed our check, as it did no better between like cases than predicting no change. Against 10 measured levels of dangling bonds at Si and SiC under SiO₂, HSE06 was 0.58 eV off on average (28% of the gap). That failed our check, as it did no better between like cases than predicting no change. On Si its +1/0 levels were on average 0.31 eV too low (28%), and its 0/−1 levels 0.13 eV too high (12%). On SiC those of a C adatom over a second-layer C, which may not be the measured centre, were 2.01 eV too high (62%). Against 46 measured levels of main-group defects in bulk crystals, placed in the middle of such stacks' channels, HSE06 gave a value for 43, and was 0.13 eV off on average (7% of the gap). That missed our marks, but beat predicting no change between like cases. Against 24 measured levels of transition metals placed likewise, HSE06 was 0.18 eV off on average (13% of the gap). That passed our check. Against 9 measured levels in insulators, which are less surely assigned, HSE06 gave a value for 7, and was 0.54 eV off on average (8% of the insulator's calculated gap), mostly too low. That missed our marks, but beat predicting no change between like cases. Against 36 measured valence offsets at insulators, HSE06 was 0.73 eV off on average (36% of their size), mostly too low. That missed our marks, but beat predicting no change between like cases. HSE06's isotropic hyperfine couplings were a median of 22% from 9 measured ones. That missed our marks, but beat predicting no change between like cases. This stack's HSE06 barrier for holes from Ge into amorphous GeO₂, as a mean over its interfaces, is 0.64 eV (16%) under the median of 3 laboratories' measurements, which span 0.9 eV. A 4×4 k-mesh moved r²SCAN's formation energies of seven defects by up to 0.03 eV (about 1%) in a stack on Si that is 12 Å wide, and a Si vacancy's by 0.18 eV (about 5%) in one of 11 Å. The search for forms had one round unless the method says two, and it can miss a lower one, above all in a glass. After one round, a harder search put some charge over 0.1 eV lower in r²SCAN in 18 of 70 random defects, by 0.55 eV on average (19% of those formation energies) and up to 1.3. After two, a third round did so in 8 of 50 others, by 0.47 eV on average (23% of those formation energies) and up to 1.0. A state with fewer than two unpaired electrons had our DFT code's light search for lower electronic states, and its standard one lowered none of 180 such states. In 139 defects, VASP's r²SCAN levels on the same structures differed by 0.02 eV on average (0.8% of the first layer's HSE06 gap). In 73 cases drawn at random, a wider search from another seed found a passivated form over 0.1 eV lower in r²SCAN for 21, by up to 3.44 eV (74% of its binding energy). In 69 cases, VASP's r²SCAN binding energy on the same structures differed by 0.03 eV on average (0.5%).", "notes": ["The stack was built round an H atom at this site, so a larger passivant may have less room than one that was there as the insulator grew.", "In each charge the search preferred forms in which the passivant stays as a cap on that atom. One with other bonds can be lower.", "In HSE06 the passivant isn't only a cap, as it also bonds to other atoms: in charge +1, 0 and −1, Ge100. Such a charge's energies aren't those of one bond.", "Bare: In r²SCAN charge 0 lies 0.48 eV lower, by its relaxation alone, once the defect has moved to a site nearby, which isn't counted here.", "Bare: The defect may have further levels in its own layer's wider gap, since a charge whose orbital lies in the bands of Ge can't be kept on it here.", "With the passivant: In HSE06's charge 0 and −1 the defect's rebonding has left Ge6 short of a bond, about 5 Å away and 1.4 Å into the Ge from interface 2, Ge(001) under GeO₂. In charge 0 an unpaired electron is centred there. A carrier on such an atom counts as staying at the defect, but the place given doesn't follow it there.", "With the passivant: The defect may have further levels in its own layer's wider gap, since a charge whose orbital lies in the bands of Ge can't be kept on it here.", "Bare: In a separate study of the same states, a cell of twice the area moved HSE06's level +1/0 by +0.18 eV (27% of the gap). So the levels aren't converged to better than that."], "conventions": "Edges, levels and orbitals count from each functional's own valence edge of Ge, where that layer comes nearest to the bare defect. A built-in field makes that edge vary with depth, which moves any energy that changes the charge. A binding energy is what it takes to remove the passivant, and a reaction energy is negative where passivation gives energy off. An energy at an edge or at mid-gap has the Fermi level there in Ge, and each defect in its lowest held charge. Atoms keep their numbers in the clean stack, added ones follow those, and z runs across the layers. Each near atom is at its periodic image nearest the defect, so a bond may cross the cell's edge. An IAO charge is an atom's charge in our DFT code's intrinsic atomic orbitals.", "band_edges_eV": {"HSE06": {"Ge": {"valence": 0.0, "conduction": 0.67}, "amorphous GeO₂": {"valence": -3.28, "conduction": 1.91}}, "HISS": {"Ge": {"valence": 0.0, "conduction": 0.93}, "amorphous GeO₂": {"valence": -3.77, "conduction": 2.52}}, "TASK": {"Ge": {"valence": 0.0, "conduction": 0.73}, "amorphous GeO₂": {"valence": -2.87, "conduction": 2.36}}, "r²SCAN": {"Ge": {"valence": 0.0, "conduction": 0.26}, "amorphous GeO₂": {"valence": -2.59, "conduction": 1.35}}, "G₀W₀ from HSE06, in the bulk crystal, on HSE06's scale, with no like correction to the defect's levels": {"known_error": "G₀W₀'s edges aren't shown to be better than the hybrids'.", "Ge": {"valence": -0.51, "conduction": 0.27}}}, "binding_energy_eV": {"against a free O atom": {"with both in charge +1": {"HSE06": 5.38, "HISS": 5.34, "r²SCAN": 5.56}, "with both in charge 0": {"HSE06": 5.15, "HISS": 5.08, "r²SCAN": 5.37}, "with both in charge −1": {"HSE06": 5.2, "HISS": 5.16, "r²SCAN": 5.38}, "at the valence edge": {"HSE06": 5.38, "HISS": 5.34, "r²SCAN": 5.4}, "at mid-gap": {"HSE06": 5.15, "HISS": 5.08, "r²SCAN": 5.37}, "at the conduction edge": {"HSE06": 5.2, "HISS": 5.16, "r²SCAN": 5.37}}}, "reaction_energy_at_mid-gap_eV": {"exchanging atoms with O₂ molecules": {"HSE06": -2.43, "HISS": -2.55, "r²SCAN": -2.54}, "from H₂O, giving off H₂": {"HSE06": 0.18, "HISS": 0.21, "r²SCAN": -0.05}}, "effect on the gap of Ge": {"bare, it has a deep level in the gap; with the passivant, it has a deep level in the gap": ["HSE06", "HISS", "TASK"], "bare, it is neutral across the gap; with the passivant, it has a deep level in the gap": ["r²SCAN"]}, "lowest_held_charges_as_the_Fermi_level_rises_through_that_gap": {"bare": {"HSE06": ["+1", "0", "−1"], "HISS": ["+1", "0", "−1"], "TASK": ["0", "−1"], "r²SCAN": ["0"]}, "passivated": {"HSE06": ["+1", "0", "−1"], "HISS": ["+1", "0", "−1"], "TASK": ["0", "−1"], "r²SCAN": ["+1", "0"]}}, "charge_transition_levels_eV": {"bare": {"0/−1": {"HSE06": 0.61, "HISS": 0.89, "TASK": 0.47, "r²SCAN": 0.34}}, "passivated": {"+1/0": {"HSE06": 0.27, "HISS": 0.39, "TASK": -0.06, "r²SCAN": 0.04}, "0/−1": {"r²SCAN": 0.32}}}, "agreement_of_the_functionals": {"spread_of_the_binding_energy_at_mid-gap": "0.29 eV, or 6% of HSE06's binding energy", "all_give_the_reaction_with_the_elements_one_sign": true}, "bare_at_mid-gap_in_HSE06": [{"charge": "0", "net_spin_moment_mu_B": 1, "atoms": [{"atom": "Ge103", "bonds_angstrom": {"O177": 1.748, "O152": 1.766, "O142": 1.787}, "bond_angles_degrees": [100.3, 104.2, 108.4], "iao_charge": 1.24, "iao_charge_in_the_clean_stack": 1.39}], "largest_move_of_a_host_atom_angstrom": {"within 5 Å": 0.06, "beyond": 0.04}, "hirshfeld_spins": {"Ge103": 0.56, "O177": 0.12, "O152": 0.12, "O142": 0.12}, "hyperfine_couplings_MHz": [{"atom": "Ge103", "isotope": "Ge-73", "isotropic": -560.3, "principal_values": [-604.4, -538.3, -538.2]}, {"atom": "O177", "isotope": "O-17", "isotropic": -42.4, "principal_values": [-87.7, -20.4, -18.9]}, {"atom": "O152", "isotope": "O-17", "isotropic": -35.2, "principal_values": [-79.9, -13.6, -12.3]}, {"atom": "O142", "isotope": "O-17", "isotropic": -27.5, "principal_values": [-71.5, -6.0, -4.9]}], "localised_orbitals": [{"eV": -1.38, "spin": "up", "filling": 1.0, "share_on_the_near_atoms": 0.79, "largest_shares": {"Ge103": 0.41, "O177": 0.11, "O152": 0.11, "O142": 0.1}}, {"eV": 1.16, "spin": "down", "filling": 0.0, "share_on_the_near_atoms": 0.74, "largest_shares": {"Ge103": 0.4, "O177": 0.09, "O152": 0.09, "O142": 0.09}}], "included_correction_for_periodic_images_eV": 0.0}], "passivated_in_HSE06": [{"charge": "+1", "net_spin_moment_mu_B": 0, "atoms": [{"atom": "O194", "bonds_angstrom": {"Ge100": 1.733, "Ge103": 1.778}, "bond_angles_degrees": [147.6], "iao_charge": -0.83}, {"atom": "Ge103", "bonds_angstrom": {"O152": 1.72, "O177": 1.73, "O142": 1.746, "O194": 1.778}, "bond_angles_degrees": [104.3, 105.3, 109.3, 111.5, 112.6, 113.2], "iao_charge": 1.69, "iao_charge_in_the_clean_stack": 1.39}, {"atom": "Ge6", "bonds_angstrom": {"H101": 1.529, "O149": 2.046, "Ge9": 2.473, "Ge16": 2.494}, "bond_angles_degrees": [93.6, 103.8, 105.0, 106.9, 120.4, 123.7], "iao_charge": 0.46, "iao_charge_in_the_clean_stack": -0.02}, {"atom": "Ge100", "bonds_angstrom": {"O160": 1.726, "O176": 1.726, "O194": 1.733, "O149": 1.855}, "bond_angles_degrees": [100.2, 100.6, 106.1, 113.7, 116.4, 116.7], "iao_charge": 1.65, "iao_charge_in_the_clean_stack": 1.3}], "new_bonds_angstrom": {"Ge6–O149": 2.05, "Ge100–O194": 1.73, "Ge103–O194": 1.78}, "broken_bonds_angstrom": {"Ge6–Ge100": 3.36}, "largest_move_of_a_host_atom_angstrom": {"within 5 Å": 1.22, "beyond": 1.34}, "included_correction_for_periodic_images_eV": 0.08}, {"charge": "0", "net_spin_moment_mu_B": 1, "atoms": [{"atom": "O194", "bonds_angstrom": {"Ge100": 1.75, "Ge103": 1.758}, "bond_angles_degrees": [145.5], "iao_charge": -0.84}, {"atom": "Ge103", "bonds_angstrom": {"O152": 1.727, "O177": 1.728, "O142": 1.755, "O194": 1.758}, "bond_angles_degrees": [103.3, 105.5, 108.7, 111.3, 112.4, 114.7], "iao_charge": 1.68, "iao_charge_in_the_clean_stack": 1.39}, {"atom": "Ge6", "bonds_angstrom": {"H101": 1.546, "Ge9": 2.424, "Ge16": 2.437}, "bond_angles_degrees": [102.1, 104.5, 108.3], "iao_charge": 0.15, "iao_charge_in_the_clean_stack": -0.02}, {"atom": "Ge100", "bonds_angstrom": {"O160": 1.742, "O176": 1.743, "O194": 1.75, "O149": 1.763}, "bond_angles_degrees": [103.1, 105.3, 107.7, 109.0, 112.4, 118.4], "iao_charge": 1.66, "iao_charge_in_the_clean_stack": 1.3}], "new_bonds_angstrom": {"Ge100–O194": 1.75, "Ge103–O194": 1.76}, "broken_bonds_angstrom": {"Ge6–Ge100": 3.6}, "largest_move_of_a_host_atom_angstrom": {"within 5 Å": 1.28, "beyond": 1.06}, "hirshfeld_spins": {"Ge6": 0.46, "Ge16": 0.08, "Ge9": 0.07}, "hyperfine_couplings_MHz": [{"atom": "Ge6", "isotope": "Ge-73", "isotropic": -289.0, "principal_values": [-334.5, -266.4, -266.2]}, {"atom": "O149", "isotope": "O-17", "isotropic": -93.5, "principal_values": [-105.5, -87.6, -87.4]}, {"atom": "Ge17", "isotope": "Ge-73", "isotropic": -26.1, "principal_values": [-29.8, -24.7, -23.7]}, {"atom": "Ge16", "isotope": "Ge-73", "isotropic": -21.0, "principal_values": [-27.3, -18.3, -17.3]}], "included_correction_for_periodic_images_eV": -0.01, "near_atoms_angstrom": {"O194": [-0.19, 0.8, 0.32], "Ge103": [0.19, -0.8, -0.32], "O142": [-1.3, -1.54, -0.88], "O152": [1.16, -0.72, -1.74], "O177": [0.85, -1.9, 0.84], "Ge100": [-0.45, 1.75, 1.77], "Ge108": [-2.77, -0.62, -0.78], "O159": [-2.92, -0.21, 0.91], "O157": [-2.57, 0.87, -1.65], "O160": [-0.56, 0.68, 3.13], "Ge114": [2.15, 0.32, -2.69], "O149": [1.02, 2.71, 1.96], "O140": [2.69, 2.29, -0.21], "O138": [1.43, 1.89, -2.91], "Ge130": [2.28, -2.59, 1.54], "O176": [-1.71, 2.95, 1.75], "Ge116": [1.91, 3.55, 0.69], "O169": [3.65, -1.76, 0.84], "O153": [0.74, 4.4, -0.3], "Ge6": [1.53, 2.95, 4.53], "H101": [2.54, 4.03, 4.08], "Ge9": [2.82, 1.4, 5.86], "Ge16": [0.07, 4.21, 6.02]}}, {"charge": "−1", "net_spin_moment_mu_B": 0, "atoms": [{"atom": "O194", "bonds_angstrom": {"Ge103": 1.75, "Ge100": 1.764}, "bond_angles_degrees": [140.8], "iao_charge": -0.84}, {"atom": "Ge103", "bonds_angstrom": {"O177": 1.727, "O152": 1.734, "O194": 1.75, "O142": 1.759}, "bond_angles_degrees": [103.4, 106.3, 106.9, 110.8, 111.8, 116.6], "iao_charge": 1.68, "iao_charge_in_the_clean_stack": 1.39}, {"atom": "Ge6", "bonds_angstrom": {"H101": 1.571, "Ge16": 2.452, "Ge9": 2.454}, "bond_angles_degrees": [91.0, 93.5, 99.1], "iao_charge": -0.11, "iao_charge_in_the_clean_stack": -0.02}, {"atom": "Ge100", "bonds_angstrom": {"O160": 1.743, "O176": 1.745, "O149": 1.752, "O194": 1.764}, "bond_angles_degrees": [101.3, 103.8, 104.5, 113.3, 115.2, 118.6], "iao_charge": 1.65, "iao_charge_in_the_clean_stack": 1.3}], "new_bonds_angstrom": {"Ge100–O194": 1.76, "Ge103–O194": 1.75}, "broken_bonds_angstrom": {"Ge6–Ge100": 3.33}, "largest_move_of_a_host_atom_angstrom": {"within 5 Å": 1.37, "beyond": 0.9}, "included_correction_for_periodic_images_eV": 0.02}], "higher_forms_with_the_passivant": {"charge +1": {"r²SCAN": [{"eV_higher": 0.03, "net_spin_moment_mu_B": 0, "new_bonds_angstrom": {"Ge6–O149": 2.04, "Ge100–O194": 1.73, "Ge103–O194": 1.78}, "broken_bonds_angstrom": {"Ge6–Ge100": 3.35}}]}, "charge −1": {"HSE06": [{"eV_higher": 0.08, "net_spin_moment_mu_B": 0, "new_bonds_angstrom": {"Ge103–O194": 1.75, "Ge114–O194": 1.83}}], "r²SCAN": [{"eV_higher": 0.04, "net_spin_moment_mu_B": 0, "new_bonds_angstrom": {"Ge100–O194": 1.77, "Ge103–O194": 1.75}, "broken_bonds_angstrom": {"Ge6–Ge100": 3.32}}, {"eV_higher": 0.16, "net_spin_moment_mu_B": 0, "new_bonds_angstrom": {"Ge6–O160": 1.81, "Ge100–O194": 1.76, "Ge103–O194": 1.76}, "broken_bonds_angstrom": {"Ge5–O160": 2.83, "Ge6–Ge100": 3.17}}, {"eV_higher": 0.7, "net_spin_moment_mu_B": 0, "new_bonds_angstrom": {"Ge103–O194": 1.72, "Ge108–O194": 1.93}}, {"eV_higher": 1.31, "net_spin_moment_mu_B": 0, "new_bonds_angstrom": {"Ge6–O149": 1.86, "Ge100–O194": 2.22, "Ge103–O194": 1.69}, "broken_bonds_angstrom": {"Ge6–Ge100": 3.71}}]}}, "run_times": ["r²SCAN relaxation in our DFT code, 9 runs (192 to 193 atoms): 119 to 843 s each on 16 vCPUs (AMD EPYC, Intel Xeon).", "search of the defect's forms with the learned potential PET-MAD, 3 runs (192 to 193 atoms): 280 to 517 s each on 16 vCPUs (AMD EPYC).", "r²SCAN single point with a search for lower states in our DFT code, 4 runs (192 to 193 atoms): 159 to 1,080 s each on 16 vCPUs (AMD EPYC, Intel Xeon).", "r²SCAN rough single points on the proposed forms in our DFT code, 6 runs (192 to 193 atoms): 51 to 217 s each on 16 vCPUs (AMD EPYC 9755, Intel Xeon, Intel Xeon 6975P-C).", "HSE06 relaxation in our DFT code (193 atoms): 317 s on 32 vCPUs (AMD EPYC).", "HSE06 single point with a search for lower states in our DFT code, 4 runs (192 to 193 atoms): 40 to 102 s each on one H200.", "HSE06 relaxation in our DFT code, 3 runs (192 atoms): 18 to 28 s each on one H200.", "r²SCAN relaxation in our DFT code, 14 runs (193 atoms): 13 to 69 s each on one H100.", "relaxations with a learned potential, and not DFT, 3 runs (193 atoms): 7 to 15 s each on one shared H100.", "r²SCAN single point with a search for lower states in our DFT code, 6 runs (193 atoms): 13 to 18 s each on one H100.", "HSE06 relaxation in our DFT code, 4 runs (193 atoms): 21 to 34 s each on one H100.", "HSE06 single point with a search for lower states in our DFT code, 3 runs (193 atoms): 42 to 48 s each on one H100.", "HISS single point with a search for lower states in our DFT code, 4 runs (192 to 193 atoms): 60 to 116 s each on one H200.", "TASK single point with a search for lower states in our DFT code, 4 runs (192 to 193 atoms): 150 to 849 s each on 16 vCPUs (AMD EPYC).", "HISS single point with a search for lower states in our DFT code, 3 runs (193 atoms): 58 to 97 s each on one H100.", "TASK single point with a search for lower states in our DFT code, 3 runs (193 atoms): 15 to 22 s each on one H100."]}